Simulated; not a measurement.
{"material": "GaN with Be on 4.17% of the cation sites and Ti on 4.17% of the cation sites, stress-free", "series": ["GaN with 2 X on cation sites and 2 Ti on cation sites, in a cell of 48 formula units, stress-free: the element X changes", "GaN with 2 Be on cation sites and 2 X on cation sites, in a cell of 48 formula units, stress-free: the element X changes", "GaN with n Be on cation sites and n Ti on cation sites, in a cell of 48 formula units, stress-free: the number n changes"], "method": "Plane-wave PAW DFT in our DFT code, with static nuclei, in a neutral periodic cell of 48 formula units, Ga44Be2Ti2N48. Structures were searched with the learned potential PET-MAD, which also proposed the steps, and relaxed on r²SCAN+rVV10's forces at the k-point (¼, ¼, ¼). Values in r²SCAN, PBEsol and LDA are each relaxed again in that functional, on its own lattice, and HSE06's are single points on the r²SCAN+rVV10 structures. Energies, gaps and charges are taken on four k-points that include Γ, after a search for lower electronic states, which also tries spin in the main method, and in the others if the gap is narrow. A gap is between the last filled and the first empty level there, a defect's included. The smooth cutoff is centred at 570 eV, or 510 eV in HSE06. The cell's size and c/a are free, and it keeps its hexagonal shape. The cations are in one fixed quasi-random arrangement. Coordinations are Hoppe's effective ones, with their weighted bond lengths. The dopants' and vacancies' sites aren't searched again in the reversed state, so it can differ in energy. Uniform reversal is a climbing elastic band on which the columns of atoms along c are held in step. The atoms are otherwise free. A barrier is its top over the starting state. That top wasn't tested for a second unstable direction, so a lower way may lie beside it. The polarisation is half the charge that a reversal moves along c, by Berry phases. Those phases, and the images' and the reversed state's energies, are at (¼, ¼, ¼). The steepest slope is the field along c at which the band's own path would run downhill throughout. Nothing is relaxed in a field, so it only estimates the intrinsic coercive field. Real films switch by nuclei and moving walls, at lower fields. The free path holds no atoms, and its barrier depends on the cell's size. It was searched with PET-MAD, on which its way between the saddles rests. The other methods have only the saddle that is highest in the main one.", "known_errors": ["The checks against measurements give mean differences, for r²SCAN+rVV10 unless another method is named. Our marks were set beforehand. A value's is in brackets, and changes between compositions or stresses have to be within 50% of their size, with 80% going the right way.", "The polarisation, against the remanent one of AlScN, AlBN, AlYN, AlGdN, GaScN and ZnMgO films: 7% off on 15 values (mark 10%); the changes are 37% off; 6 of 6 go the right way. This met our marks.", "The steepest slope of a uniform reversal's energy against its polarisation, in stress-free cells, against alloy films' coercive fields: 4.0 times as large on 9 values (mark 50%). This missed our marks. In clamped AlScN it's 6 times. Films switch by nuclei and moving walls.", "That slope's relative changes, against those of coercive fields: the changes are 39% off; 12 of 14 go the right way. This met our marks.", "Barriers have no measured values. Other dopants weren't checked, nor the effects of vacancies.", "VASP's r²SCAN+rVV10 differs by 1% on 6 barriers (of 228 meV per formula unit on average).", "In undoped crystals, on 24 barriers (of 409 meV per formula unit on average), the differences from the RPA are 3% for r²SCAN+rVV10, 4% for r²SCAN, 8% for PBEsol, 4% for LDA and 2% for HSE06.", "The free path is searched twice, the second time harder, and the lower sound one is kept. ", "Our DFT code warns that the Berry phases' mesh is coarse, but 2×2×4 k-points changed 7 polarisations by 0.2% at most.", "Another quasi-random arrangement of the dopants changed 12 uniform barriers by 4% on average, and 19 meV per formula unit at most."], "starting_state": {"r²SCAN+rVV10": {"a_A": 3.168, "c_A": 5.15, "c_over_a": 1.625, "mean_u": 0.377, "least_and_most_buckling_of_a_column_A": [0.61, 0.71], "volume_per_cation_site_A3": 22.39, "by_element": {"Ga": {"coordination": 4.0, "bond_A": 1.943, "bader_charge_e": 1.67}, "Be": {"coordination": 3.9, "bond_A": 1.817, "bader_charge_e": 1.74}, "Ti": {"coordination": 4.0, "bond_A": 1.924, "bader_charge_e": 2.05}, "N": {"coordination": 4.0, "bond_A": 1.936, "bader_charge_e": -1.68}}}, "gap_eV": {"r²SCAN+rVV10": 2.54, "HSE06": 3.41}}, "uniform_reversal": {"by the layered hexagonal structure": {"motion": "Each buckled layer flattens, and buckles the other way.", "barrier_meV_per_formula_unit": {"r²SCAN+rVV10": 435.5, "r²SCAN": 440.3, "PBEsol": 413.7, "LDA": 429.6, "HSE06": 435.8}, "polarisation_uC_per_cm2": {"r²SCAN+rVV10": 134.5, "r²SCAN": 133.8, "PBEsol": 134.2, "LDA": 136.9}, "steepest_slope_as_a_field_there_and_back_MV_per_cm": {"r²SCAN+rVV10": [35.7, 35.1], "r²SCAN": [34.3, 33.7], "PBEsol": [34.5, 33.7], "LDA": [36.2, 35.3]}, "reversed_state's_energy_meV_per_formula_unit": {"r²SCAN+rVV10": -0.8, "r²SCAN": -0.7, "PBEsol": -0.7, "LDA": -0.9}, "r²SCAN+rVV10": {"anions'_mean_travel_against_the_cations_A": 1.265, "effective_charge_of_an_anion_over_that_travel_e": -2.97, "images": {"charge_switched_uC_per_cm2": [0.0, 6.3, 17.2, 35.7, 62.4, 95.9, 133.6, 172.6, 206.3, 232.7, 251.0, 262.3, 268.9], "energy_meV_per_formula_unit": [0.0, 20.6, 74.9, 163.0, 280.6, 390.2, 435.9, 387.7, 276.2, 161.2, 75.7, 20.4, -0.8], "largest_force_left_eV_per_A": 0.08}}, "top": {"r²SCAN+rVV10": {"a_A": 3.285, "c_A": 4.712, "c_over_a": 1.434, "mean_u": 0.4992, "least_and_most_buckling_of_a_column_A": [0.0, 0.02], "volume_per_cation_site_A3": 22.02, "by_element": {"Ga": {"coordination": 3.5, "bond_A": 1.933, "bader_charge_e": 1.7}, "Be": {"coordination": 3.0, "bond_A": 1.738, "bader_charge_e": 1.74}, "Ti": {"coordination": 3.8, "bond_A": 1.94, "bader_charge_e": 2.06}, "N": {"coordination": 3.4, "bond_A": 1.921, "bader_charge_e": -1.72}}}, "gap_eV": {"r²SCAN+rVV10": 2.03, "HSE06": 2.85}}}}, "lowest_free_path_found": {"search": "PET-MAD relaxed 10 paths, towards 1 reversed state. The one that was kept, by its r²SCAN+rVV10 top, began as the route by the layered hexagonal structure, taken by single columns. It has 23 high summits in PET-MAD, of which r²SCAN+rVV10 refined 1.", "barrier_meV_per_formula_unit": {"r²SCAN+rVV10": 113.9, "r²SCAN": 108.1, "PBEsol": 106.8, "LDA": 113.8, "HSE06": 104.6}, "r²SCAN+rVV10": {"barrier_eV_per_cell": 5.47, "barrier_over_the_lowest_uniform_one": 0.26, "columns_at_the_top": {"under a fifth of the way": 10, "on their way": 1, "over four fifths of the way": 13}}, "top": {"r²SCAN+rVV10": {"a_A": 3.182, "c_A": 5.225, "c_over_a": 1.642, "mean_u": 0.5167, "least_and_most_buckling_of_a_column_A": [-0.69, 0.72], "volume_per_cation_site_A3": 22.91, "by_element": {"Ga": {"coordination": 3.9, "bond_A": 1.939, "bader_charge_e": 1.67}, "Be": {"coordination": 3.9, "bond_A": 1.81, "bader_charge_e": 1.74}, "Ti": {"coordination": 4.0, "bond_A": 1.923, "bader_charge_e": 2.04}, "N": {"coordination": 3.9, "bond_A": 1.932, "bader_charge_e": -1.69}}}, "gap_eV": {"r²SCAN+rVV10": 2.39, "HSE06": 3.26}}}, "changes": {"from": "GaN, stress-free", "the barrier to uniform reversal by the layered hexagonal structure, in meV per formula unit": {"r²SCAN+rVV10": -54.7, "r²SCAN": -55.1, "PBEsol": -54.4, "LDA": -57.4, "HSE06": -53.9, "methods_agree_on_the_sign": "yes"}, "the barrier on the lowest free path found, in meV per formula unit": {"r²SCAN+rVV10": -12.3, "r²SCAN": -11.9, "PBEsol": -11.7, "LDA": -12.8, "HSE06": -11.8, "methods_agree_on_the_sign": "yes"}, "the polarisation that reverses by the layered hexagonal structure, in μC/cm²": {"r²SCAN+rVV10": 0.3, "r²SCAN": 0.3, "PBEsol": 0.5, "LDA": 0.3, "methods_agree_on_the_sign": "too close to tell"}}, "r²SCAN+rVV10_structure_at_the_top_by_the_layered_hexagonal_structure": {"cell_A": [[9.855, 0.0, 0.0], [0.0, 11.379, 0.0], [0.0, 0.0, 9.424]], "fractional_positions": {"Ga": "0.0010 0.9988 0.9689; 0.1680 0.2486 0.9669; 0.0001 0.1669 0.2219; 0.1667 0.4156 0.2167; 0.0046 0.9990 0.4700; 0.1698 0.2435 0.4720; 0.0000 0.1658 0.7170; 0.1717 0.4156 0.7214; 0.9993 0.5005 0.9670; 0.1660 0.7517 0.9673; 0.0023 0.6667 0.2225; 0.1700 0.9192 0.2258; 0.0000 0.4996 0.4715; 0.1695 0.7566 0.4710; 0.0019 0.6667 0.7163; 0.1717 0.9192 0.7128; 0.3334 0.0011 0.9684; 0.4987 0.2519 0.9631; 0.3341 0.1643 0.2254; 0.4995 0.4142 0.2188; 0.4969 0.2468 0.4754; 0.3373 0.1677 0.7142; 0.3361 0.4984 0.9656; 0.5004 0.7518 0.9643; 0.3313 0.6665 0.2171; 0.4956 0.9201 0.2258; 0.4978 0.7569 0.4739; 0.3352 0.6619 0.7207; 0.4969 0.9201 0.7135; 0.6654 0.9998 0.9691; 0.8329 0.2489 0.9673; 0.6651 0.1668 0.2215; 0.8329 0.4159 0.2198; 0.6619 0.0003 0.4700; 0.8328 0.2499 0.4716; 0.6627 0.1708 0.7175; 0.8312 0.4164 0.7192; 0.6637 0.4984 0.9556; 0.8333 0.7506 0.9642; 0.8338 0.9181 0.2232; 0.6632 0.4982 0.4836; 0.8330 0.7496 0.4749; 0.6636 0.6632 0.7181; 0.8317 0.9181 0.7159", "Be": "0.3335 0.0014 0.4708; 0.4987 0.4143 0.7222", "Ti": "0.3357 0.4983 0.4738; 0.6661 0.6654 0.2212", "N": "0.0009 0.9998 0.2239; 0.1675 0.2501 0.2240; 0.9985 0.1665 0.4683; 0.1683 0.4146 0.4719; 0.0004 0.9985 0.7144; 0.1669 0.2494 0.7143; 0.0008 0.1661 0.9700; 0.1677 0.4175 0.9654; 0.0003 0.4992 0.2214; 0.1675 0.7515 0.2241; 0.0015 0.6683 0.4684; 0.1810 0.9248 0.4708; 0.0016 0.4996 0.7165; 0.1695 0.7493 0.7136; 0.0000 0.6668 0.9697; 0.1644 0.9152 0.9671; 0.3322 0.0011 0.1968; 0.4992 0.2477 0.2232; 0.3342 0.1529 0.4724; 0.4997 0.4149 0.4518; 0.3348 0.0023 0.7412; 0.4996 0.2642 0.7149; 0.3339 0.1704 0.9664; 0.4999 0.4176 0.9853; 0.3310 0.5009 0.2298; 0.4983 0.7502 0.2225; 0.3345 0.6660 0.4707; 0.4861 0.9243 0.4676; 0.3473 0.4928 0.7076; 0.5006 0.7505 0.7152; 0.3335 0.6654 0.9662; 0.5024 0.9150 0.9711; 0.6662 0.9997 0.2239; 0.8326 0.2500 0.2167; 0.6669 0.1674 0.4724; 0.8317 0.4176 0.4720; 0.6650 0.0017 0.7145; 0.8337 0.2499 0.7215; 0.6649 0.1667 0.9660; 0.8320 0.4176 0.9663; 0.6678 0.5011 0.2212; 0.8335 0.7494 0.2188; 0.6644 0.6670 0.4596; 0.8328 0.9158 0.4695; 0.6539 0.4946 0.7178; 0.8307 0.7477 0.7196; 0.6659 0.6655 0.9790; 0.8329 0.9169 0.9689"}}, "run_times": ["one route's r²SCAN+rVV10 relaxations and elastic bands in our DFT code, with starts and steps from PET-MAD (96 atoms): 807 s on 8 vCPUs (AMD EPYC 9755).", "a search for paths with PET-MAD, and its r²SCAN+rVV10 saddles in our DFT code, 2 runs (96 atoms): 2,944 to 4,996 s each on 16 vCPUs (Intel Xeon 6975P-C, Intel Xeon Platinum 8375C).", "r²SCAN+rVV10 single points in our DFT code, with a search for lower electronic states and Bader charges (96 atoms): 1,079 s on 8 vCPUs (AMD EPYC 9755).", "the phases, bands and saddle relaxed again in r²SCAN, in our DFT code, with steps from PET-MAD (96 atoms): 800 s on 8 vCPUs (AMD EPYC 9755).", "r²SCAN single points in our DFT code, with a search for lower electronic states (96 atoms): 499 s on 8 vCPUs (AMD EPYC 9755).", "the phases, bands and saddle relaxed again in PBEsol, in our DFT code, with steps from PET-MAD (96 atoms): 531 s on 8 vCPUs (AMD EPYC 9755).", "PBEsol single points in our DFT code, with a search for lower electronic states (96 atoms): 105 s on 8 vCPUs (AMD EPYC 9755).", "the phases, bands and saddle relaxed again in LDA, in our DFT code, with steps from PET-MAD (96 atoms): 532 s on 8 vCPUs (AMD EPYC 9755).", "LDA single points in our DFT code, with a search for lower electronic states (96 atoms): 94 s on 8 vCPUs (AMD EPYC 9755).", "HSE06 single points in our DFT code, with a search for lower electronic states (96 atoms): 59 s on one H100.", "r²SCAN+rVV10 single points in our DFT code, with a search for lower electronic states and Berry phases (96 atoms): 568 s on 8 vCPUs (AMD EPYC 9755).", "r²SCAN single points in our DFT code, with a search for lower electronic states and Berry phases (96 atoms): 597 s on 8 vCPUs (AMD EPYC 9755).", "PBEsol single points in our DFT code, with a search for lower electronic states and Berry phases (96 atoms): 145 s on 8 vCPUs (AMD EPYC 9755).", "LDA single points in our DFT code, with a search for lower electronic states and Berry phases (96 atoms): 122 s on 8 vCPUs (AMD EPYC 9755)."]}